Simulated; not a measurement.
{"series": "Wet etching by H₂O₂, as an oxidant, with no further water molecules: Si–SiH₃, with H or OH on the centre", "what_changes": "the number of OH groups on the centre", "about": "These values are gathered from the members' own records, and the series may have further members that aren't given here. A pair of members is compared in the methods that have both. The methods disagree on it if two put it in opposite orders, each by more than any stated margin, and it's otherwise too close to tell if one is within that margin. Signs are counted likewise. A percentage is null where the mean size is within the margin. Agreement between methods doesn't show that they're right.", "quantities": [{"quantity": "the free-energy barrier at 25 °C, in kJ/mol, as the largest rise from the separate reactants, their complex or an intermediate", "methods_and_checks": ["Each cluster is a free molecule, whose name gives the bond that breaks after a dash, or as atoms 1 and 2 of its SMILES, and one step's rate isn't a film's etch rate. The functionals' values are def2-TZVPD single points by PySCF 2.15.1, in SMD water unless another continuum is named, on B3LYP-D4's structures, which a learned potential proposed, and with B3LYP-D4's vibrations. Any CCSD(T) is Psi4 1.11's DLPNO, with MP2's correction to the basis limit and ωB97M-V's solvation. The separate reactants are the cluster alone, and the etchant with its waters, each at 1 mol/L but for water, which is pure. Every method's barrier is along the path whose top is the lowest found by ωB97M-V, though it may start from a minimum beside that path, and every method's highest free energy is on that same path, which needn't be the lowest by the other methods. These calculations missed their check against measurements. ωB97M-V's barriers are 13 kJ/mol (17%) off on average for molecules in water, and order 49 of 53 clearly different pairs rightly, but its differences are about as far off as the measured ones are large. Against films' etch rates it's 27 kJ/mol (30%) off for Si, Ge and their compounds, and 44 (54%) too low for metals' oxides. It orders only 24 of 35 clear pairs of films rightly, and wrongly makes nitride faster than silica in dilute HF, and Ge slower than Si in H₂O₂.", "In our oxidations by peroxides, ωB97M-V is on average 14 kJ/mol (about 12% of the barrier) above CCSD(T) at 100 highest saddles whose O–O is over 1.7 Å, by up to 49, but on average level with it at 292 shorter ones. So a barrier with a long O–O is probably too high, and its choice between two mechanisms with unlike O–O lengths is unreliable.", "The products' complex is the lowest oxidised form that was found, which may lie further steps beyond the last saddle."], "members": [{"member": "SiH₃–SiH₃", "note": "Oxidation in one step. Its record lists a doubt.", "ωB97M-V": 159.9, "LC-ωPBE-D3(BJ)": 175.0, "ωB97M-V in C-PCM": 170.6}, {"member": "Si(OH)₃–SiH₃", "note": "Oxidation in several steps. Its record lists a doubt.", "ωB97M-V": 121.7, "PBE0-D3(BJ)": 121.3, "LC-ωPBE-D3(BJ)": 126.5, "CCSD(T)": 131.2, "ωB97M-V in C-PCM": 125.4}]}, {"quantity": "the path's highest free energy above the separate reactants at 25 °C, in kJ/mol", "methods_and_checks": ["Each cluster is a free molecule, whose name gives the bond that breaks after a dash, or as atoms 1 and 2 of its SMILES, and one step's rate isn't a film's etch rate. The functionals' values are def2-TZVPD single points by PySCF 2.15.1, in SMD water unless another continuum is named, on B3LYP-D4's structures, which a learned potential proposed, and with B3LYP-D4's vibrations. Any CCSD(T) is Psi4 1.11's DLPNO, with MP2's correction to the basis limit and ωB97M-V's solvation. The separate reactants are the cluster alone, and the etchant with its waters, each at 1 mol/L but for water, which is pure. Every method's barrier is along the path whose top is the lowest found by ωB97M-V, though it may start from a minimum beside that path, and every method's highest free energy is on that same path, which needn't be the lowest by the other methods. These calculations missed their check against measurements. ωB97M-V's barriers are 13 kJ/mol (17%) off on average for molecules in water, and order 49 of 53 clearly different pairs rightly, but its differences are about as far off as the measured ones are large. Against films' etch rates it's 27 kJ/mol (30%) off for Si, Ge and their compounds, and 44 (54%) too low for metals' oxides. It orders only 24 of 35 clear pairs of films rightly, and wrongly makes nitride faster than silica in dilute HF, and Ge slower than Si in H₂O₂.", "In our oxidations by peroxides, ωB97M-V is on average 14 kJ/mol (about 12% of the barrier) above CCSD(T) at 100 highest saddles whose O–O is over 1.7 Å, by up to 49, but on average level with it at 292 shorter ones. So a barrier with a long O–O is probably too high, and its choice between two mechanisms with unlike O–O lengths is unreliable.", "The products' complex is the lowest oxidised form that was found, which may lie further steps beyond the last saddle."], "members": [{"member": "SiH₃–SiH₃", "ωB97M-V": 159.9, "LC-ωPBE-D3(BJ)": 175.0, "ωB97M-V in C-PCM": 170.6}, {"member": "Si(OH)₃–SiH₃", "ωB97M-V": 121.7, "PBE0-D3(BJ)": 121.3, "LC-ωPBE-D3(BJ)": 126.5, "CCSD(T)": 131.2, "ωB97M-V in C-PCM": 125.4}]}, {"quantity": "the free energy of the whole reaction with the neutral reagent, between separate molecules with no explicit water at 25 °C, in kJ/mol", "methods_and_checks": ["Each cluster is a free molecule, whose name gives the bond that breaks after a dash, or as atoms 1 and 2 of its SMILES, and one step's rate isn't a film's etch rate. The functionals' values are def2-TZVPD single points by PySCF 2.15.1, in SMD water unless another continuum is named, on B3LYP-D4's structures, which a learned potential proposed, and with B3LYP-D4's vibrations. Any CCSD(T) is Psi4 1.11's DLPNO, with MP2's correction to the basis limit and ωB97M-V's solvation. The separate reactants are the cluster alone, and the etchant with its waters, each at 1 mol/L but for water, which is pure.", "Against eight measured equilibria, ωB97M-V's net reactions are 28 kJ/mol (109%) too favourable for the four in which HF replaces a borate's OH, and 6 (47%) off on average for the rest."], "members": [{"member": "SiH₃–SiH₃", "ωB97M-V": -502.7, "PBE0-D3(BJ)": -475.6, "r²SCAN-D4": -489.2, "LC-ωPBE-D3(BJ)": -490.9, "CCSD(T)": -512.1, "ωB97M-V in C-PCM": -504.9}, {"member": "Si(OH)₃–SiH₃", "ωB97M-V": -546.9, "PBE0-D3(BJ)": -521.1, "r²SCAN-D4": -536.5, "LC-ωPBE-D3(BJ)": -535.5, "CCSD(T)": -557.8, "ωB97M-V in C-PCM": -549.1}], "agreement": {"margin": 4.0, "all methods": {"on_each_member's_sign": {"agree": 2, "disagree": 0}, "on_each_pair's_order": {"agree": 1, "disagree": 0}}, "PBE0-D3(BJ) against ωB97M-V": {"on_each_member's_sign": {"agree": 2, "disagree": 0}, "on_each_pair's_order": {"agree": 1, "disagree": 0}, "mean_difference": 26.4, "mean_absolute_difference_as_percent_of_the_mean_size": 5.0, "mean_absolute_difference_in_changes_between_members_as_percent_of_their_mean_size": 2.9}, "r²SCAN-D4 against ωB97M-V": {"on_each_member's_sign": {"agree": 2, "disagree": 0}, "on_each_pair's_order": {"agree": 1, "disagree": 0}, "mean_difference": 11.9, "mean_absolute_difference_as_percent_of_the_mean_size": 2.3, "mean_absolute_difference_in_changes_between_members_as_percent_of_their_mean_size": 7.0}, "LC-ωPBE-D3(BJ) against ωB97M-V": {"on_each_member's_sign": {"agree": 2, "disagree": 0}, "on_each_pair's_order": {"agree": 1, "disagree": 0}, "mean_difference": 11.6, "mean_absolute_difference_as_percent_of_the_mean_size": 2.2, "mean_absolute_difference_in_changes_between_members_as_percent_of_their_mean_size": 0.9}, "CCSD(T) against ωB97M-V": {"on_each_member's_sign": {"agree": 2, "disagree": 0}, "on_each_pair's_order": {"agree": 1, "disagree": 0}, "mean_difference": -10.2, "mean_absolute_difference_as_percent_of_the_mean_size": 1.9, "mean_absolute_difference_in_changes_between_members_as_percent_of_their_mean_size": 3.4}, "ωB97M-V in C-PCM against ωB97M-V": {"on_each_member's_sign": {"agree": 2, "disagree": 0}, "on_each_pair's_order": {"agree": 1, "disagree": 0}, "mean_difference": -2.2, "mean_absolute_difference_as_percent_of_the_mean_size": 0.4, "mean_absolute_difference_in_changes_between_members_as_percent_of_their_mean_size": 0.0}}}]}